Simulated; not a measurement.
{"formula": "Mg3Pd2PtIn3", "space_group": "P-62m", "property": "electric field gradients and quadrupole couplings", "method": {"name": "r²SCAN", "program": "dft", "known_error": "These runs use's own PAW data, which differ from the ground state's."}, "notes": ["The gradients are for atoms at rest. Vzz is the tensor's principal value of largest size. A coupling is the size of eQVzz/h, for the isotope's tabulated quadrupole moment Q (Stone, IAEA, INDC(NDS)-0833, 2021).", "Spin–orbit coupling is left out, which can move the gradients at and beside Pt and In. In our tests it moved some heavy elements' by next to nothing, and Bi's in Bi₂Se₃ by over half.", "We haven't compared a gradient at Pt with measurement, so the known error doesn't cover it."], "caution": "Some of these results are doubtful; see the notes after them.", "structure": {"cell": {"a": 7.586, "c": 3.313}, "sites": [["Mg", "3f", 0.274, 0, 0], ["Pd", "2c", "1/3", "2/3", 0], ["Pt", "1b", 0, 0, 0.5], ["In", "3g", 0.6198, 0, 0.5]], "relaxed_in": "r²SCAN", "starting_structure": "a calculated one from the Alexandria database"}, "values": {"sites": {"Mg": {"Vzz_1e21_V_per_m2": -1.31, "asymmetry": 0.28, "isotope": "25Mg", "quadrupole_coupling_size_MHz": 6.3, "highest_NQR_line_MHz": 1.86}, "Pd": {"Vzz_1e21_V_per_m2": null}, "Pt": {"Vzz_1e21_V_per_m2": 17.3, "asymmetry": 0.0, "Vzz_axis": "along c"}, "In": {"Vzz_1e21_V_per_m2": 4.95, "asymmetry": 0.51, "isotope": "115In", "quadrupole_coupling_size_MHz": 92.4, "highest_NQR_line_MHz": 15.1}}}, "ground_state": {"method": "r²SCAN", "program": "dft", "energy_above_hull_meV_per_atom": 41, "magnetic_order": "none"}, "notes_on_the_results": {"notes": ["In 10²¹ V/m², Vzz comes out as +0.24 (asymmetry 0.00) at Pd. That isn't given as a value, since it changes much with the k-points.", "By Löwdin's projections in the DFT code, Pt's d orbitals hold 9.38 electrons, and dxy + dx²−y² − (dxz + dyz)/2 − dz² is −0.07, with z along the axis of Vzz. These counts move charge from anions to cations, so they compare only between sites with like neighbours, and to about 0.03 electron. A positive imbalance makes Vzz more positive, but uneven p orbitals, which aren't counted, often outweigh it.", "The gradient at Pt is what is left of large parts that cancel.", "At Mg and In, a coarser mesh of k-points may change the gradient by up to a quarter, or by 0.04 × 10²¹ V/m² where it is small."]}, "run_times": {"this_property": ["r²SCAN single point with electric field gradients (9 atoms, 3,025 k-points): 66 s on 4 vCPUs (Intel Xeon).", "r²SCAN single point with electric field gradients on a coarser k-mesh as a check (9 atoms, 1,539 k-points): 56 s on 4 vCPUs (Intel Xeon).", "r²SCAN single point (9 atoms, 735 k-points): 30 s on 4 vCPUs (AMD EPYC).", "Together these used 10 vCPU-minutes."]}}